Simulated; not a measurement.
{"material": "amorphous Ga₃₁In₂₉Sn₂₁Zn₁₉ oxide", "family": "amorphous oxide semiconductors", "design": {"base": "In", "second": "Ga", "second_percent": 31, "third": "Zn", "third_percent": 19, "fourth": "Sn", "fourth_percent": 21}, "nominal_atomic_percent": {"Ga": 12.35, "In": 11.55, "O": 60.16, "Sn": 8.37, "Zn": 7.57}, "method": "One cell of this glass, which learned potentials quenched from the melt and DFT then relaxed. One cell's values scatter about the glass's. Springs kept the hot anions from pairing. So fast a quench leaves more disorder than a real glass has, and the composition may really crystallise or unmix. VASP then calculated the cells in r²SCAN+rVV10 at one k-point, without spin. A cell counts as relaxed if no force is over 0.15 eV/Å. A learned potential proposes how the ions follow a strain or a field, and directions in which it slides are pinned. That can leave one cell's modulus a fifth too high. The moduli are Voigt's averages, an upper bound. Neighbours are counted within 1.32 times the cation's usual distance to its three nearest anions, and their means are over the cations. The mean bond length averages each kind of bond's median. The formation energy is from the elements' crystals and molecules, whose runs had their own cutoff and k-meshes, with no correction. The electrons' responses are plain r²SCAN's. ε∞ is from our DFT code, by perturbation theory on a 3×3×3 mesh, with the cells as VASP had relaxed them. The ions' part of κ is VASP's, with Born charges from a finite field at one k-point. The spectrum is VASP's, of independent electrons on a 3×3×3 mesh, with the empty bands raised by HSE06's shift. Tauc's line is fitted where α is 30,000 to 200,000 per cm, and no gap is given where it ends well below the cells' lowest transitions. The index is at 633 nm, from our DFT code's ε∞, with that spectrum's dispersion.", "check_against_measurements": {"summary": "Against measurements on dense films and bulk glasses of oxides and oxynitrides, this method's mean error, and its root-mean-square error in a change, were: density 1% low and 5% (45 cases); Young's modulus 18% low and 21% (29 cases); index 1% high and 3% (34 cases); dielectric constant κ 3% low and 37% (76 cases); Tauc gap 13% low and 23% (31 cases, and 1 with no value). Over amorphous materials of all sorts, they were 1% high and 2% for 50 bond lengths, and 1% high and 13% for 53 coordination numbers. No formation energy or thermal conductivity was compared. Those cases had ε∞ from VASP's finite field at one k-point, so the index and κ with our DFT code's ε∞ haven't been compared with measurements.", "properties": {"density": {"bar": "met", "least_change_taken_as_resolved": "12%"}, "Young's modulus": {"bar": "missed, with an error in a change of 21% (23% among films), against a bar of 11% and 64% for predicting no change", "least_change_taken_as_resolved": "26%"}, "refractive index": {"bar": "missed, with an error in a change of 4.1% among films, against a bar of 3.5% and 19% for predicting no change", "least_change_taken_as_resolved": "7%"}, "dielectric constant κ": {"bar": "missed, with an error in a change of 37% (45% among films), against a bar of 15% and 90% for predicting no change", "least_change_taken_as_resolved": "57%"}, "mean bond length": {"bar": "missed, with an error in a change of 2.7% among films, against a bar of 2% and 22% for predicting no change", "least_change_taken_as_resolved": "4%"}, "mean coordination number": {"bar": "missed, with an error in a change of 13% (15% among films), against a bar of 10% and 69% for predicting no change", "least_change_taken_as_resolved": "17%"}}}, "atoms_in_the_cell": {"Ga": 12, "In": 12, "O": 60, "Sn": 8, "Zn": 8}, "density_g_per_cm3": 6.343, "youngs_modulus_gpa": 111.683, "mean_coordination": 5.175, "mean_bond_length_angstrom": 2.038, "formation_energy_ev_per_atom": -1.825, "static_dielectric_constant": 14.546, "refractive_index": 2.119, "bulk_modulus_gpa": 104.56, "shear_modulus_gpa": 42.241, "electronic_dielectric_constant": 4.258, "hse06_gap_between_levels_at_gamma_ev": 2.321, "failures": [], "structure_from_the_learned_potential": {"cubic_cell_side_angstrom": 10.681, "positions_angstrom": {"Ga": [[9.696, 10.181, 4.153], [1.701, 1.612, 4.978], [9.937, 7.737, 2.333], [5.455, 8.53, 9.759], [0.703, 2.274, 7.906], [0.374, 10.662, 1.362], [7.881, 6.994, 10.54], [8.548, 1.24, 6.873], [5.792, 4.167, 0.435], [8.392, 9.151, 7.172], [2.305, 9.358, 4.434], [7.954, 1.385, 1.407]], "In": [[2.75, 7.663, 7.674], [6.508, 0.956, 4.32], [7.947, 4.727, 2.63], [5.171, 9.694, 6.903], [2.119, 4.593, 6.013], [5.84, 5.744, 7.819], [7.002, 9.147, 2.185], [8.013, 3.581, 9.051], [1.871, 5.748, 2.874], [2.779, 4.63, 9.266], [5.536, 1.365, 9.847], [4.403, 7.303, 4.559]], "O": [[2.686, 0.396, 3.919], [3.734, 1.032, 0.571], [1.368, 4.068, 10.67], [2.235, 9.57, 8.166], [8.76, 8.591, 0.801], [0.019, 9.479, 2.676], [9.159, 10.406, 5.946], [4.808, 7.518, 8.292], [8.605, 8.391, 3.664], [10.673, 1.102, 4.093], [6.206, 7.707, 0.633], [9.501, 2.401, 7.941], [7.817, 4.955, 7.426], [6.3, 2.662, 8.276], [5.856, 4.764, 2.202], [8.2, 5.376, 4.525], [0.853, 3.4, 4.76], [3.602, 8.731, 5.878], [3.305, 6.305, 1.363], [3.228, 2.764, 5.495], [9.852, 9.278, 8.42], [1.174, 1.089, 6.641], [8.096, 0.244, 2.983], [5.467, 10.05, 3.275], [2.197, 6.665, 9.429], [2.804, 3.699, 2.662], [5.283, 2.09, 3.013], [9.067, 7.466, 6.35], [5.104, 10.173, 8.908], [1.336, 3.966, 7.828], [7.737, 0.125, 8.162], [2.841, 8.022, 3.317], [1.525, 6.522, 6.48], [6.874, 2.624, 0.31], [3.748, 1.68, 8.54], [7.898, 2.131, 5.441], [0.615, 6.995, 1.093], [0.192, 6.752, 3.652], [1.166, 1.31, 9.421], [6.895, 8.949, 6.033], [5.638, 3.665, 5.44], [3.844, 8.977, 10.661], [9.438, 6.283, 9.601], [4.18, 3.699, 10.515], [8.624, 2.792, 2.534], [4.083, 4.569, 7.58], [9.371, 3.641, 10.571], [5.87, 6.464, 5.858], [0.706, 9.263, 5.336], [8.734, 6.165, 1.421], [0.938, 1.751, 1.629], [6.691, 5.332, 9.921], [5.306, 0.863, 6.056], [1.439, 9.685, 0.248], [0.066, 4.569, 2.267], [7.393, 8.275, 9.104], [9.502, 0.669, 0.402], [6.136, 7.359, 3.344], [6.948, 0.01, 0.387], [3.412, 5.429, 4.459]], "Sn": [[4.389, 3.65, 3.856], [7.496, 7.241, 4.947], [8.551, 9.919, 9.885], [10.445, 5.275, 0.359], [4.709, 2.574, 6.972], [10.589, 2.796, 3.093], [2.812, 0.061, 9.655], [2.332, 7.806, 0.427]], "Zn": [[9.245, 6.273, 7.778], [2.788, 2.793, 0.992], [0.176, 7.387, 5.398], [0.091, 2.356, 10.584], [7.544, 3.99, 5.715], [0.561, 10.011, 7.202], [4.114, 0.493, 2.478], [5.118, 6.617, 1.803]]}}, "structure_relaxed_by_dft": {"cubic_cell_side_angstrom": 10.675, "positions_angstrom": {"Ga": [[9.719, 10.153, 4.179], [1.709, 1.618, 4.966], [9.941, 7.731, 2.327], [5.457, 8.54, 9.756], [0.708, 2.265, 7.902], [0.382, 10.664, 1.362], [7.878, 6.983, 10.531], [8.526, 1.246, 6.89], [5.779, 4.165, 0.456], [8.373, 9.139, 7.195], [2.281, 9.35, 4.382], [7.933, 1.385, 1.424]], "In": [[2.744, 7.652, 7.658], [6.512, 0.938, 4.328], [7.927, 4.736, 2.64], [5.136, 9.683, 6.892], [2.118, 4.601, 6.006], [5.84, 5.758, 7.802], [7.0, 9.141, 2.186], [8.002, 3.596, 9.055], [1.878, 5.714, 2.86], [2.783, 4.629, 9.267], [5.527, 1.374, 9.841], [4.409, 7.32, 4.525]], "O": [[2.685, 0.402, 3.889], [3.735, 1.023, 0.564], [1.363, 4.058, 10.655], [2.242, 9.568, 8.139], [8.761, 8.584, 0.799], [0.045, 9.468, 2.675], [9.161, 10.4, 5.974], [4.812, 7.535, 8.272], [8.621, 8.388, 3.674], [10.671, 1.101, 4.095], [6.207, 7.706, 0.632], [9.494, 2.403, 7.96], [7.817, 4.964, 7.431], [6.305, 2.653, 8.264], [5.83, 4.756, 2.235], [8.21, 5.384, 4.532], [0.838, 3.417, 4.764], [3.568, 8.719, 5.847], [3.304, 6.268, 1.335], [3.233, 2.774, 5.478], [9.853, 9.272, 8.441], [1.186, 1.082, 6.63], [8.092, 0.235, 2.986], [5.462, 10.027, 3.282], [2.219, 6.67, 9.427], [2.813, 3.687, 2.665], [5.297, 2.081, 3.015], [9.056, 7.463, 6.355], [5.076, 10.183, 8.903], [1.349, 3.959, 7.823], [7.722, 0.128, 8.187], [2.858, 8.034, 3.246], [1.47, 6.507, 6.515], [6.866, 2.621, 0.321], [3.731, 1.693, 8.523], [7.905, 2.129, 5.436], [0.613, 6.989, 1.082], [0.221, 6.744, 3.643], [1.158, 1.292, 9.421], [6.882, 8.96, 6.025], [5.648, 3.672, 5.439], [3.847, 8.966, 10.663], [9.444, 6.27, 9.591], [4.179, 3.674, 10.506], [8.604, 2.797, 2.556], [4.085, 4.582, 7.575], [9.345, 3.643, 10.585], [5.861, 6.479, 5.846], [0.689, 9.255, 5.312], [8.729, 6.161, 1.426], [0.927, 1.762, 1.627], [6.685, 5.335, 9.933], [5.305, 0.862, 6.058], [1.447, 9.68, 0.247], [0.071, 4.562, 2.263], [7.389, 8.274, 9.09], [9.488, 0.677, 0.416], [6.156, 7.349, 3.326], [6.931, 10.673, 0.39], [3.414, 5.447, 4.455]], "Sn": [[4.411, 3.662, 3.844], [7.494, 7.246, 4.949], [8.552, 9.919, 9.895], [10.441, 5.265, 0.361], [4.704, 2.579, 6.964], [10.568, 2.798, 3.102], [2.815, 0.057, 9.637], [2.334, 7.803, 0.443]], "Zn": [[9.289, 6.249, 7.761], [2.769, 2.774, 0.995], [0.158, 7.37, 5.392], [0.072, 2.353, 10.568], [7.561, 3.989, 5.72], [0.546, 10.003, 7.189], [4.125, 0.489, 2.468], [5.103, 6.624, 1.791]]}}, "run_times": ["r²SCAN response to a field in our DFT code, 4 runs (100 to 101 atoms): 27 to 30 s each on one H100."]}